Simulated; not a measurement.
{"formula": "In3SbTe6", "space_group": "P2_1/m", "property": "electric field gradients and quadrupole couplings", "method": {"name": "r²SCAN+rVV10", "program": "dft", "known_error": "In our tests on 74 crystals, 83 quadrupole couplings of various elements lay typically 10% from the measured ones, and within 25% four times in five, though small ones can be far off."}, "notes": ["The gradients are for atoms at rest. Vzz is the tensor's principal value of largest size. A coupling is the size of eQVzz/h, for the isotope's tabulated quadrupole moment Q (Stone, IAEA, INDC(NDS)-0833, 2021). A site's number counts its element's sites in the structure's order.", "Spin–orbit coupling is left out, which can move the gradients at and beside In, Sb and Te. In our tests it moved some heavy elements' by next to nothing, and Bi's in Bi₂Se₃ by over half.", "The remaining notes are on the crystal's structure and ground state.", "Without spin–orbit coupling, a narrow gap in r²SCAN+rVV10 of a compound of Sb, Te, Hg or Tl can be too wide as well as too narrow."], "caution": "Some of these results are doubtful; see the notes after them.", "structure": {"cell": {"a": 12.422, "b": 4.244, "c": 13.795, "beta": 116.33}, "sites": [["In", "2e", 0.0481, 0.25, 0.3363], ["In", "2e", 0.2968, 0.25, 0.0621], ["In", "2e", 0.649, 0.25, 0.6885], ["Sb", "2e", 0.2598, 0.25, 0.7575], ["Te", "2e", 0.0604, 0.25, 0.8132], ["Te", "2e", 0.2974, 0.25, 0.4362], ["Te", "2e", 0.4969, 0.25, 0.2756], ["Te", "2e", 0.6335, 0.25, 0.0516], ["Te", "2e", 0.8449, 0.25, 0.897], ["Te", "2e", 0.8662, 0.25, 0.4078]], "relaxed_in": "r²SCAN+rVV10", "starting_structure": "a calculated one from the Alexandria database"}, "values": {"sites": {"In1": {"Vzz_1e21_V_per_m2": -8.46, "asymmetry": 0.24, "isotope": "115In", "quadrupole_coupling_size_MHz": 158, "highest_NQR_line_MHz": 26.2}, "In2": {"Vzz_1e21_V_per_m2": 3.29, "asymmetry": 0.25, "isotope": "115In", "quadrupole_coupling_size_MHz": 61.4, "highest_NQR_line_MHz": 10.2}, "In3": {"Vzz_1e21_V_per_m2": 2.19, "asymmetry": 0.45, "isotope": "115In", "quadrupole_coupling_size_MHz": 40.8, "highest_NQR_line_MHz": 6.69}, "Sb": {"Vzz_1e21_V_per_m2": -16.4, "asymmetry": 0.06, "Vzz_axis": "along a", "isotope": "121Sb", "quadrupole_coupling_size_MHz": 216, "highest_NQR_line_MHz": 64.6}, "Te1": {"Vzz_1e21_V_per_m2": 29.8, "asymmetry": 0.0}, "Te2": {"Vzz_1e21_V_per_m2": 28.4, "asymmetry": 0.83}, "Te3": {"Vzz_1e21_V_per_m2": -7.78, "asymmetry": 0.22}, "Te4": {"Vzz_1e21_V_per_m2": -27.7, "asymmetry": 0.51}, "Te5": {"Vzz_1e21_V_per_m2": 5.66, "asymmetry": 0.45}, "Te6": {"Vzz_1e21_V_per_m2": -9.6, "asymmetry": 0.53}}}, "ground_state": {"method": "r²SCAN+rVV10", "program": "dft", "energy_above_hull_meV_per_atom": 62, "magnetic_order": "none"}, "notes_on_the_results": {"notes": ["By Löwdin's projections, Sb's p orbital along the axis of Vzz holds 1.02 electrons, and the two across it 0.89 each on average. These counts move charge from anions to cations, so they compare only between sites with like neighbours, and to about 0.03 electron. In our tests an imbalance of under 0.2 electron followed the gradient poorly.", "Where the asymmetry is near 1, Vzz's sign and axis say little.", "The remaining notes are on the crystal's structure and ground state.", "The ground state's band edges weren't searched for again with spin–orbit coupling, so its gap with that may be too wide."]}, "run_times": {"this_property": ["r²SCAN+rVV10 single point with electric field gradients (20 atoms, 70 k-points): 20 s on 16 vCPUs (AMD EPYC).", "r²SCAN+rVV10 single point (20 atoms, 70 k-points): 33 s on 16 vCPUs (AMD EPYC).", "Together these used 14 vCPU-minutes."]}}